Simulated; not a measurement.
{"series": "Ions by the loss of X from Zn(OAc)X, in the gas", "what_changes": "the ligand X", "about": "These values are gathered from the members' own records, and the series may have further members that aren't given here. A pair of members is compared in the methods that have both. The methods disagree on it if two put it in opposite orders, each by more than any stated margin, and it's otherwise too close to tell if one is within that margin. Signs are counted likewise. A percentage is null where the mean size is within the margin. Agreement between methods doesn't show that they're right.", "quantities": [{"quantity": "the threshold at 0 K of dissociative attachment, with the electron on what is lost, in eV", "methods_and_checks": ["A threshold is the least energy that an electron has to bring for the parts at rest, with no barrier or resonance calculated, and a negative one means that the step gives out energy. Single points in PySCF, in a triple-zeta basis with diffuse functions (quadruple zeta for CCSD(T)), on ωB97X-D3(BJ) structures, with a shared spin–orbit shift and, unless the value is vertical, zero-point energy. A member may never have been made. Each ion has the lowest form that any start reached. Other isomers weren't searched for, and may lie lower. Thresholds of attachment aren't checked against measurements."], "members": [{"member": "e⁻ + ZnMe(OAc) → Zn(OAc) + CH3⁻ (X = Me)", "ωB97M-V": 3.12, "PBE0-D3(BJ)": 3.12, "r²SCAN-D4": 3.05, "B2GP-PLYP-D3(BJ)": 3.12, "CCSD(T)": 3.16}, {"member": "e⁻ + ZnCl(OAc) → Zn(OAc) + Cl⁻ (X = Cl)", "ωB97M-V": 0.88, "PBE0-D3(BJ)": 0.86, "r²SCAN-D4": 0.83, "B2GP-PLYP-D3(BJ)": 0.86, "CCSD(T)": 0.99}, {"member": "e⁻ + Zn(OAc)2 → Zn(OAc) + OAc⁻ (X = OAc, acetato)", "ωB97M-V": 1.29, "PBE0-D3(BJ)": 1.2, "r²SCAN-D4": 1.22, "B2GP-PLYP-D3(BJ)": 1.24}], "agreement": {"margin": 0.05, "all methods": {"on_each_member's_sign": {"agree": 3, "disagree": 0}, "on_each_pair's_order": {"agree": 3, "disagree": 0}}, "PBE0-D3(BJ) against ωB97M-V": {"on_each_member's_sign": {"agree": 3, "disagree": 0}, "on_each_pair's_order": {"agree": 3, "disagree": 0}, "mean_difference": -0.0367, "mean_absolute_difference_as_percent_of_the_mean_size": 2.1, "mean_absolute_difference_in_changes_between_members_as_percent_of_their_mean_size": 4.0}, "r²SCAN-D4 against ωB97M-V": {"on_each_member's_sign": {"agree": 3, "disagree": 0}, "on_each_pair's_order": {"agree": 3, "disagree": 0}, "mean_difference": -0.0633, "mean_absolute_difference_as_percent_of_the_mean_size": 3.6, "mean_absolute_difference_in_changes_between_members_as_percent_of_their_mean_size": 0.9}, "B2GP-PLYP-D3(BJ) against ωB97M-V": {"on_each_member's_sign": {"agree": 3, "disagree": 0}, "on_each_pair's_order": {"agree": 3, "disagree": 0}, "mean_difference": -0.0233, "mean_absolute_difference_as_percent_of_the_mean_size": 1.3, "mean_absolute_difference_in_changes_between_members_as_percent_of_their_mean_size": 2.2}, "CCSD(T) against ωB97M-V": {"on_each_member's_sign": {"agree": 2, "disagree": 0}, "on_each_pair's_order": {"agree": 1, "disagree": 0}, "mean_difference": 0.075, "mean_absolute_difference_as_percent_of_the_mean_size": 3.8, "mean_absolute_difference_in_changes_between_members_as_percent_of_their_mean_size": 3.1}}}, {"quantity": "the threshold at 0 K of dissociative ionisation, in eV", "methods_and_checks": ["A threshold is the least energy that an electron has to bring for the parts at rest, with no barrier or resonance calculated, and a negative one means that the step gives out energy. Single points in PySCF, in a triple-zeta basis with diffuse functions (quadruple zeta for CCSD(T)), on ωB97X-D3(BJ) structures, with a shared spin–orbit shift and, unless the value is vertical, zero-point energy. A member may never have been made. Each ion has the lowest form that any start reached. Other isomers weren't searched for, and may lie lower. The check that follows covers only the members that are marked as within it. On 16 measured thresholds of dissociative ionisation (of halomethanes, three hydrides and three carbonyls), ωB97M-V is off by a mean of 0.25 eV (2.1%), which passes the limit of 3% that was set beforehand, as do its trends."], "members": [{"member": "e⁻ + ZnMe(OAc) → Zn(OAc)⁺ + CH3 + 2 e⁻ (X = Me)", "ωB97M-V": 11.12, "PBE0-D3(BJ)": 11.04, "r²SCAN-D4": 11.01, "B2GP-PLYP-D3(BJ)": 11.04, "CCSD(T)": 11.14}, {"member": "e⁻ + ZnCl(OAc) → Zn(OAc)⁺ + Cl + 2 e⁻ (X = Cl)", "ωB97M-V": 12.4, "PBE0-D3(BJ)": 12.37, "r²SCAN-D4": 12.49, "B2GP-PLYP-D3(BJ)": 12.34, "CCSD(T)": 12.43}, {"member": "e⁻ + Zn(OAc)2 → Zn(OAc)⁺ + OAc + 2 e⁻ (X = OAc, acetato)", "ωB97M-V": 12.46, "PBE0-D3(BJ)": 12.21, "r²SCAN-D4": 12.18, "B2GP-PLYP-D3(BJ)": 12.38}], "agreement": {"margin": 0.05, "all methods": {"on_each_member's_sign": {"agree": 3, "disagree": 0}, "on_each_pair's_order": {"agree": 2, "disagree": 1}}, "PBE0-D3(BJ) against ωB97M-V": {"on_each_member's_sign": {"agree": 3, "disagree": 0}, "on_each_pair's_order": {"agree": 2, "disagree": 1}, "mean_difference": -0.12, "mean_absolute_difference_as_percent_of_the_mean_size": 1.0, "mean_absolute_difference_in_changes_between_members_as_percent_of_their_mean_size": 16.4}, "r²SCAN-D4 against ωB97M-V": {"on_each_member's_sign": {"agree": 3, "disagree": 0}, "on_each_pair's_order": {"agree": 2, "disagree": 1}, "mean_difference": -0.1, "mean_absolute_difference_as_percent_of_the_mean_size": 1.3, "mean_absolute_difference_in_changes_between_members_as_percent_of_their_mean_size": 27.6}, "B2GP-PLYP-D3(BJ) against ωB97M-V": {"on_each_member's_sign": {"agree": 3, "disagree": 0}, "on_each_pair's_order": {"agree": 2, "disagree": 0, "too_close_to_tell": 1}, "mean_difference": -0.0733, "mean_absolute_difference_as_percent_of_the_mean_size": 0.6, "mean_absolute_difference_in_changes_between_members_as_percent_of_their_mean_size": 1.5}, "CCSD(T) against ωB97M-V": {"on_each_member's_sign": {"agree": 2, "disagree": 0}, "on_each_pair's_order": {"agree": 1, "disagree": 0}, "mean_difference": 0.025, "mean_absolute_difference_as_percent_of_the_mean_size": 0.2, "mean_absolute_difference_in_changes_between_members_as_percent_of_their_mean_size": 0.8}}}, {"quantity": "the threshold at 0 K of dissociative attachment, with the electron on what remains, in eV", "methods_and_checks": ["A threshold is the least energy that an electron has to bring for the parts at rest, with no barrier or resonance calculated, and a negative one means that the step gives out energy. Single points in PySCF, in a triple-zeta basis with diffuse functions (quadruple zeta for CCSD(T)), on ωB97X-D3(BJ) structures, with a shared spin–orbit shift and, unless the value is vertical, zero-point energy. A member may never have been made. Each ion has the lowest form that any start reached. Other isomers weren't searched for, and may lie lower. Thresholds of attachment aren't checked against measurements."], "members": [{"member": "e⁻ + ZnMe(OAc) → Zn(OAc)⁻ (rearranged) + CH3 (X = Me)", "note": "Zn(OAc)⁻ has 1 stretched or broken Zn–O bond (3.13 Å). So this value isn't comparable with an intact ion's.", "ωB97M-V": 1.37, "PBE0-D3(BJ)": 1.31, "r²SCAN-D4": 1.24, "B2GP-PLYP-D3(BJ)": 1.28, "CCSD(T)": 1.46}, {"member": "e⁻ + ZnCl(OAc) → Zn(OAc)⁻ (rearranged) + Cl (X = Cl)", "note": "Zn(OAc)⁻ has 1 stretched or broken Zn–O bond (3.13 Å). So this value isn't comparable with an intact ion's.", "ωB97M-V": 2.65, "PBE0-D3(BJ)": 2.64, "r²SCAN-D4": 2.72, "B2GP-PLYP-D3(BJ)": 2.58, "CCSD(T)": 2.75}, {"member": "e⁻ + Zn(OAc)2 → Zn(OAc)⁻ (rearranged) + OAc (X = OAc, acetato)", "note": "Zn(OAc)⁻ has 1 stretched or broken Zn–O bond (3.13 Å). So this value isn't comparable with an intact ion's.", "ωB97M-V": 2.71, "PBE0-D3(BJ)": 2.48, "r²SCAN-D4": 2.41, "B2GP-PLYP-D3(BJ)": 2.62}], "agreement": {"margin": 0.05, "all methods": {"on_each_member's_sign": {"agree": 3, "disagree": 0}, "on_each_pair's_order": {"agree": 2, "disagree": 1}}, "PBE0-D3(BJ) against ωB97M-V": {"on_each_member's_sign": {"agree": 3, "disagree": 0}, "on_each_pair's_order": {"agree": 2, "disagree": 1}, "mean_difference": -0.1, "mean_absolute_difference_as_percent_of_the_mean_size": 4.5, "mean_absolute_difference_in_changes_between_members_as_percent_of_their_mean_size": 16.4}, "r²SCAN-D4 against ωB97M-V": {"on_each_member's_sign": {"agree": 3, "disagree": 0}, "on_each_pair's_order": {"agree": 2, "disagree": 1}, "mean_difference": -0.12, "mean_absolute_difference_as_percent_of_the_mean_size": 7.4, "mean_absolute_difference_in_changes_between_members_as_percent_of_their_mean_size": 27.6}, "B2GP-PLYP-D3(BJ) against ωB97M-V": {"on_each_member's_sign": {"agree": 3, "disagree": 0}, "on_each_pair's_order": {"agree": 2, "disagree": 0, "too_close_to_tell": 1}, "mean_difference": -0.0833, "mean_absolute_difference_as_percent_of_the_mean_size": 3.7, "mean_absolute_difference_in_changes_between_members_as_percent_of_their_mean_size": 1.5}, "CCSD(T) against ωB97M-V": {"on_each_member's_sign": {"agree": 2, "disagree": 0}, "on_each_pair's_order": {"agree": 1, "disagree": 0}, "mean_difference": 0.095, "mean_absolute_difference_as_percent_of_the_mean_size": 4.7, "mean_absolute_difference_in_changes_between_members_as_percent_of_their_mean_size": 0.8}}}]}